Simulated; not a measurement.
{"formula": "ZnMn2Te4", "space_group": "Fd-3m", "property": "surface energy and work function", "of": {"face": "(1 0 0)", "terminations": ["Zn, with 2 Te at 1.35 Å beneath it as cut", "2 Te, with 2 Mn at 0.08 Å beneath it as cut"]}, "method": {"name": "r²SCAN+rVV10 on a slab", "program": "dft", "known_error": "In our r²SCAN tests on four faces of Fe and Ni, work functions were 0.25 to 1.0 eV too low, and Fe's mean surface energy matched measurement; other magnets' are untested."}, "notes": ["The slab was started in the crystal's magnetic order, and no other was tried at the face.", "The surface stress is rough: in our test on one face of a metal, it went from 0.8 to 1.9 N/m with the mesh and the thickness.", "The moments are sizes, for each element's outermost atoms, however deep those lie. Each is within a sphere whose radius is about 0.4 of its atom's shortest bond, so a change in that bond at the face changes the value by that alone.", "The cut breaks 6.1 Mn–Te (2.79 Å) and 3.0 Zn–Te (2.62 Å) bonds per nm², for the two new faces together.", "The slab's two sides differ, so its energy and stress are their means, and any pair of numbers is in the order of the terminations.", "The slab is bare and stoichiometric. A learned potential (PET-OMat) chose its cut and starting positions, from which r²SCAN+rVV10 relaxed it, with its middle held. A reconstruction may have been missed, and no other thickness was tried.", "The values leave out spin–orbit coupling.", "The remaining notes are on the crystal's structure and ground state.", "r²SCAN+rVV10 can give a metal moments that are too large, or that the real one lacks, and can choose the wrong order."], "caution": "Some of these results are doubtful; see the notes after them.", "structure": {"origin_choice": 2, "cell": {"a": 11.463}, "sites": [["Zn", "8a", 0.125, 0.125, 0.125], ["Mn", "16d", 0.5, 0.5, 0.5], ["Te", "32e", 0.2571, 0.2571, 0.2571]], "relaxed_in": "r²SCAN+rVV10", "starting_structure": "a calculated one from the Materials Project", "slab": {"atoms": 28, "thickness_A": 11.5, "surface_cell": {"a": 8.11, "b": 8.11, "gamma": 90.0}}}, "values": {"mean_surface_energy_J_per_m2": 0.49, "work_function_eV": [5.19, 5.17], "mean_tensile_surface_stress_averaged_over_directions_N_per_m": 1.1, "outer_atoms_move_out_from_slab_middle_A": [{"Zn": -2.27}, {"Te": 0.23}], "moment_within_spheres_of_topmost_atoms_μB": [{"Mn": 4.07}, {"Mn": 3.99}], "their_moment_within_spheres_in_the_crystal_μB": [{"Mn": 4.1}, {"Mn": 4.1}]}, "ground_state": {"method": "r²SCAN+rVV10", "program": "dft", "energy_above_hull_meV_per_atom": 38, "magnetic_order": "ferromagnetic"}, "notes_on_the_results": {"notes": ["Relaxing forms new Zn–Te bonds of 2.85 Å in place of severed ones.", "It moves Zn atoms by up to 2.3 Å, so the values are of a face that has rearranged, and may no longer end as it was cut.", "Another cut of this face gives 0.47 J/m², as the mean of its two sides.", "The remaining notes are on the crystal's structure and ground state.", "The Mn ions lie on a symmetry axis and, by a rough count from the net moment, may have their d level partly filled, and no run started from a Jahn–Teller distortion that alternates from ion to ion. So r²SCAN+rVV10 could have missed a gap that needs such a distortion, or an order of the orbitals or charges."]}, "run_times": {"this_property": ["The learned potential PET-OMat, first guess at the structure, which DFT may not use (14 atoms): 13 s on 4 vCPUs (Intel Xeon).", "The learned potential PET-OMat, screening and relaxations of candidate slabs, 3 runs (at most 96 atoms): from 90 s (1 face) to 3.9 min (8 faces) on 16 vCPUs (AMD EPYC), summing to 7.6 min.", "r²SCAN+rVV10 relaxation in a fixed cell, 6 runs (spin-polarised, cell with vacuum): from 52 s (28 atoms, 25 k-points, 4 steps) to 3.9 min (56 atoms, 15 k-points, 5 steps) on 16 vCPUs (AMD EPYC), summing to 16 min.", "r²SCAN+rVV10 single point, 11 runs (spin-polarised): from 57 s (28 atoms, 49 k-points, cell with vacuum) to 5.2 min (56 atoms, 28 k-points, cell with vacuum) on 16 vCPUs (AMD EPYC), summing to 27 min.", "Together these used 13 vCPU-hours.", "These runs were for 6 cuts of its faces together."]}}